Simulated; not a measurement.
{"material": "amorphous SiO₂/largely crystalline HfO₂ with an oxide layer of 75% Mg and 25% Sc", "family": "dipole layers between amorphous silica and largely crystalline hafnia", "design": {"dopant": "Mg", "codopant": "Sc", "share": 25}, "added_cations_1e14_per_cm2": {"Mg": 5.44, "Sc": 1.81}, "method": "Learned potentials made this structure. NEP89 quenched the two films, and PET-MAD relaxed them, and then, with every mass set to 25 u, melted the middle of the stack at 5000 K, held it at 3200 K for 4.5 ps, cooled it to 1400 K in 9 ps and then to 100 K, and relaxed it. r²SCAN at 500 eV (PAW, Γ point, dipole correction) then relaxed it for up to 12 steps, towards 0.12 eV/Å. Atoms tagged 0 stayed where the potentials put them, and those tagged 2 moved as one body. The undoped stacks' and crystalline oxides' values were calculated beforehand in the DFT code, with the same PAW files. A threshold shift is the vacuum step of a blank, which is the same stack with a layer of HfO₂, less this stack's.", "check_against_measurements": "This method missed its check: for six elements, differences between mean shifts were 0.32 V off, where 0.25 was allowed and predicting no change gives 0.44. That supports a large change's direction, and not its size. The other quantities are unchecked. Measured with Sc alone, in other stacks: −0.05 V for a whole film of its oxide, with fixed charge taken out (Adachi et al., ECS Transactions 11(4), 157, 2007).", "limits": "There is no silicon channel, gate metal or fixed charge, and the layer was put at the interface by hand. The potentials have no explicit long-range electrostatics. PET-MAD's energies favour large dipoles more than r²SCAN's do, so it probably exaggerates differences between layers. The slab's free faces can set its gap. The melt's height is fixed by an assumed volume for each oxide, which the added thickness mostly repeats.", "note": "This is one small glass. Its step scatters from glass to glass by 0.6 to 1.2 V, depending on the layer, so only the mean of many is a prediction. A state's shares are as the DFT code divides it among the atoms, and another division would give other shares.", "zero_of_the_shifts": "The blank only adds HfO₂ to HfO₂, which should shift nothing, yet its vacuum step lies 0.26 ± 0.05 V from that of the stack with no layer, for an unknown cause. So the zero of these shifts is unsure by about that much, and those from the blank were mostly more negative than the measured ones.", "threshold_shift_of_all_cells_V": {"mean": -0.385, "standard_error": 0.079, "cells": 128, "mean_from_the_stack_with_no_layer": -0.121}, "r2SCAN": {"vacuum_step_hafnia_less_silica_eV": -1.519, "slab_gap_eV": 3.481, "highest_filled_state_shares": {"O": 0.94, "Si": 0.0, "Hf": 0.04, "Sc": 0.0, "Mg": 0.01}, "lowest_empty_state_shares": {"O": 0.41, "Si": 0.0, "Hf": 0.49, "Sc": 0.0, "Mg": 0.11}, "threshold_shift_V": -0.141, "largest_force_left_eV_per_angstrom": 0.266, "dopants": {"Mg": {"effective_coordination_number": 4.09, "oxygen_bond_angstrom": 2.018, "share_of_its_oxygens_on_Si": 0.39, "share_of_its_oxygens_on_Hf": 0.65}, "Sc": {"effective_coordination_number": 4.68, "oxygen_bond_angstrom": 2.106, "share_of_its_oxygens_on_Si": 0.33, "share_of_its_oxygens_on_Hf": 0.67}}, "Si_O_Si_bridges": 44, "oxygens_on_one_Si": 8, "O_O_bonds": 0}, "structure_from_the_learned_potentials": {"cell_angstrom": [10.5, 10.5, 28.0], "elements": "O O O O O O Si O O O O Si O Si O O O O O O Si Si O O O Si O O Si Si O O Si O O O Si Si O O O Si O Si O Si O O O O O Si Si Si O O Si Si O Si O Si O Si O O O Si O O O Si O Hf Hf O O Hf O Hf Hf O O Hf O O Hf O O O O O Hf Hf Hf O O O O O O Hf O Hf O O O Hf O Hf O Hf Hf Hf O O Hf O O O O O O Hf O O O O O O O O Hf O O O Hf Hf O O Hf Hf O O Sc O Sc O Mg Mg Mg O Mg O O O O Mg Mg O O", "tags": "01110010100100101010101110010100001011001011010001100111001001001101110112221122112222222111111122212222122211122111112121111222112112212122211111111111111111111", "positions_angstrom": [[5.513, 0.102, 5.428], [9.649, 0.8, 9.829], [0.393, 3.679, 13.566], [6.298, 6.847, 10.169], [1.048, 9.253, 6.192], [4.401, 6.578, 8.316], [4.31, 3.722, 9.537], [0.268, 1.223, 5.387], [6.67, 1.688, 12.038], [9.171, 1.807, 7.373], [7.974, 6.078, 5.259], [5.83, 3.032, 11.884], [6.774, 4.021, 6.237], [9.333, 6.546, 8.001], [8.28, 10.335, 11.875], [2.059, 8.61, 8.505], [9.973, 8.206, 11.748], [5.366, 3.629, 8.319], [10.341, 5.608, 11.901], [2.837, 3.448, 8.878], [5.198, 7.604, 9.245], [8.251, 4.642, 6.037], [4.345, 5.136, 10.356], [9.262, 2.358, 12.042], [8.721, 8.089, 14.881], [6.03, 10.327, 8.442], [4.247, 4.987, 6.274], [6.574, 0.237, 9.864], [10.263, 1.562, 8.526], [2.4, 8.37, 10.027], [8.074, 7.434, 7.446], [4.642, 2.486, 6.02], [9.298, 1.867, 5.753], [9.106, 3.44, 5.315], [0.314, 0.327, 12.239], [2.879, 0.58, 5.927], [6.716, 0.184, 11.471], [1.053, 4.752, 12.548], [4.71, 0.629, 7.901], [7.489, 8.835, 5.332], [2.956, 0.723, 12.871], [4.408, 0.924, 6.311], [1.599, 7.079, 10.625], [1.865, 0.483, 11.712], [7.22, 0.104, 7.388], [9.4, 2.98, 13.576], [5.75, 8.758, 8.205], [9.016, 5.047, 7.427], [2.831, 7.26, 6.371], [1.904, 1.587, 10.556], [9.572, 6.633, 9.592], [1.318, 0.357, 6.307], [1.547, 7.996, 7.098], [1.654, 3.065, 9.952], [2.202, 5.654, 13.222], [1.724, 4.03, 11.232], [7.268, 7.373, 6.012], [4.265, 6.544, 6.694], [5.501, 9.79, 11.959], [5.257, 3.793, 6.706], [1.049, 0.831, 7.844], [5.706, 5.668, 11.171], [5.643, 7.14, 6.052], [7.098, 10.354, 5.777], [4.696, 2.674, 10.734], [3.985, 8.035, 10.289], [0.276, 7.023, 7.38], [9.483, 0.874, 11.445], [8.225, 4.022, 13.924], [0.283, 3.004, 9.108], [8.124, 0.929, 5.115], [10.402, 6.931, 10.976], [3.508, 7.938, 13.593], [0.346, 1.889, 22.454], [0.346, 7.144, 22.453], [5.598, 3.042, 22.876], [5.348, 6.994, 18.487], [3.799, 5.642, 18.698], [9.1, 8.293, 22.877], [9.097, 9.728, 21.349], [9.816, 1.172, 16.502], [5.277, 3.322, 13.37], [2.091, 8.291, 22.879], [7.346, 7.145, 22.458], [7.345, 0.639, 20.868], [3.845, 0.639, 20.866], [2.096, 4.478, 21.356], [5.596, 8.293, 22.885], [9.096, 5.851, 22.826], [0.71, 9.497, 14.837], [0.409, 10.01, 17.285], [2.769, 7.388, 18.799], [6.89, 7.993, 15.608], [4.395, 9.636, 13.603], [7.148, 3.117, 17.76], [8.09, 0.038, 16.623], [7.349, 3.366, 21.061], [3.846, 5.89, 20.871], [0.349, 5.882, 20.873], [6.166, 1.354, 18.212], [0.348, 3.356, 21.064], [3.845, 7.141, 22.457], [5.593, 0.601, 22.823], [2.095, 9.726, 21.348], [8.957, 2.408, 17.739], [0.346, 8.606, 21.054], [2.099, 5.849, 22.827], [5.598, 4.482, 21.352], [6.185, 9.49, 14.471], [4.29, 1.261, 18.902], [6.644, 4.342, 11.312], [5.596, 9.73, 21.353], [9.1, 4.48, 21.355], [7.196, 6.108, 18.636], [4.032, 0.582, 15.154], [8.936, 4.941, 19.172], [2.291, 3.556, 16.617], [0.561, 4.45, 16.929], [2.094, 3.038, 22.884], [7.264, 4.99, 16.972], [3.846, 3.364, 21.067], [0.021, 7.259, 17.801], [2.051, 4.68, 19.242], [4.122, 8.612, 17.976], [3.207, 8.569, 16.214], [9.095, 0.599, 22.821], [3.847, 8.613, 21.068], [0.345, 0.632, 20.869], [5.765, 4.49, 19.144], [3.338, 5.502, 16.769], [7.345, 5.892, 20.873], [6.475, 2.642, 15.956], [2.119, 10.244, 16.023], [9.096, 3.041, 22.881], [5.594, 5.851, 22.826], [5.819, 9.284, 16.904], [7.346, 1.895, 22.45], [0.275, 5.487, 18.54], [7.345, 8.613, 21.066], [2.095, 0.596, 22.82], [3.845, 1.891, 22.452], [7.297, 9.843, 18.345], [1.404, 1.727, 16.219], [5.407, 9.762, 19.308], [6.579, 4.342, 14.853], [7.708, 7.82, 17.655], [3.691, 6.049, 14.773], [3.596, 2.821, 17.995], [0.217, 8.86, 18.848], [3.292, 6.736, 12.004], [10.13, 8.371, 16.199], [3.184, 3.846, 14.915], [6.101, 0.58, 15.83], [2.185, 9.591, 11.0], [9.419, 1.776, 14.664], [5.763, 6.347, 15.156], [5.112, 6.189, 12.532], [9.831, 9.051, 13.426], [3.715, 2.244, 14.014], [9.022, 9.633, 19.292], [3.091, 10.447, 18.088]]}, "structure_after_r2SCAN": {"cell_angstrom": [10.5, 10.5, 28.0], "elements": "O O O O O O Si O O O O Si O Si O O O O O O Si Si O O O Si O O Si Si O O Si O O O Si Si O O O Si O Si O Si O O O O O Si Si Si O O Si Si O Si O Si O Si O O O Si O O O Si O Hf Hf O O Hf O Hf Hf O O Hf O O Hf O O O O O Hf Hf Hf O O O O O O Hf O Hf O O O Hf O Hf O Hf Hf Hf O O Hf O O O O O O Hf O O O O O O O O Hf O O O Hf Hf O O Hf Hf O O Sc O Sc O Mg Mg Mg O Mg O O O O Mg Mg O O", "tags": "01110010100100101010101110010100001011001011010001100111001001001101110112221122112222222111111122212222122211122111112121111222112112212122211111111111111111111", "positions_angstrom": [[5.513, 0.102, 5.428], [9.614, 0.796, 9.81], [0.114, 3.658, 13.61], [6.34, 6.753, 10.074], [1.048, 9.253, 6.192], [4.401, 6.578, 8.316], [4.308, 3.692, 9.528], [0.268, 1.223, 5.387], [6.47, 1.537, 12.169], [9.171, 1.807, 7.373], [7.974, 6.078, 5.259], [5.739, 2.939, 11.87], [6.774, 4.021, 6.237], [9.333, 6.546, 8.001], [8.275, 10.297, 11.867], [2.059, 8.61, 8.505], [9.974, 8.137, 11.674], [5.366, 3.629, 8.319], [10.334, 5.519, 11.856], [2.837, 3.448, 8.878], [5.218, 7.584, 9.246], [8.251, 4.642, 6.037], [4.351, 5.087, 10.399], [9.071, 2.325, 12.027], [8.394, 7.888, 14.752], [6.03, 10.327, 8.442], [4.247, 4.987, 6.274], [6.594, 0.303, 9.847], [10.263, 1.562, 8.526], [2.395, 8.26, 10.015], [8.074, 7.434, 7.446], [4.642, 2.486, 6.02], [9.298, 1.867, 5.753], [9.106, 3.44, 5.315], [0.34, 0.45, 12.163], [2.879, 0.58, 5.927], [6.695, 0.109, 11.448], [0.956, 4.619, 12.606], [4.71, 0.629, 7.901], [7.489, 8.835, 5.332], [3.032, 0.665, 12.61], [4.408, 0.924, 6.311], [1.6, 6.942, 10.557], [1.85, 0.432, 11.547], [7.22, 0.104, 7.388], [9.147, 2.911, 13.581], [5.75, 8.758, 8.205], [9.016, 5.047, 7.427], [2.831, 7.26, 6.371], [1.955, 1.467, 10.339], [9.557, 6.566, 9.582], [1.318, 0.357, 6.307], [1.547, 7.996, 7.098], [1.664, 3.007, 9.945], [2.106, 5.542, 13.278], [1.683, 3.817, 11.346], [7.268, 7.373, 6.012], [4.265, 6.544, 6.694], [5.566, 9.562, 11.819], [5.257, 3.793, 6.706], [1.049, 0.831, 7.844], [5.791, 5.601, 11.129], [5.643, 7.14, 6.052], [7.098, 10.354, 5.777], [4.671, 2.59, 10.669], [3.987, 7.972, 10.288], [0.276, 7.023, 7.38], [9.452, 0.883, 11.424], [7.926, 3.904, 13.926], [0.277, 3.0, 9.12], [8.124, 0.929, 5.115], [10.42, 6.84, 10.94], [3.358, 7.866, 13.41], [-0.138, 1.625, 22.34], [-0.137, 6.88, 22.338], [5.115, 2.778, 22.761], [4.894, 6.715, 18.444], [3.336, 5.336, 18.581], [8.616, 8.03, 22.763], [8.614, 9.465, 21.234], [9.396, 0.911, 16.44], [5.051, 3.299, 13.288], [1.608, 8.028, 22.764], [6.862, 6.881, 22.343], [6.862, 0.376, 20.753], [3.362, 0.376, 20.751], [1.613, 4.214, 21.241], [5.113, 8.029, 22.77], [8.613, 5.587, 22.712], [0.46, 9.177, 14.64], [-0.03, 9.652, 17.098], [2.324, 7.1, 18.665], [6.566, 7.899, 15.513], [4.255, 9.541, 13.339], [6.676, 2.887, 17.656], [7.651, -0.234, 16.515], [6.866, 3.102, 20.947], [3.363, 5.627, 20.756], [-0.134, 5.618, 20.758], [5.687, 1.103, 18.054], [-0.136, 3.093, 20.949], [3.362, 6.878, 22.342], [5.11, 0.338, 22.708], [1.612, 9.463, 21.233], [8.464, 2.101, 17.678], [-0.137, 8.342, 20.94], [1.616, 5.585, 22.713], [5.114, 4.218, 21.237], [5.926, 9.434, 14.394], [3.815, 0.979, 18.776], [6.623, 4.199, 11.274], [5.112, 9.466, 21.239], [8.616, 4.216, 21.24], [6.747, 5.874, 18.523], [3.648, 0.272, 15.026], [8.448, 4.653, 19.058], [1.844, 3.25, 16.47], [0.071, 4.118, 16.809], [1.611, 2.775, 22.769], [6.826, 4.768, 16.861], [3.363, 3.101, 20.952], [-0.436, 6.915, 17.654], [1.584, 4.406, 19.136], [3.711, 8.314, 17.907], [2.794, 8.124, 16.092], [8.612, 0.335, 22.707], [3.364, 8.349, 20.954], [-0.138, 0.369, 20.755], [5.313, 4.204, 19.012], [2.908, 5.19, 16.658], [6.862, 5.628, 20.759], [6.027, 2.471, 15.834], [1.763, 9.988, 15.867], [8.613, 2.777, 22.766], [5.111, 5.587, 22.711], [5.353, 9.06, 16.805], [6.863, 1.632, 22.336], [-0.2, 5.148, 18.402], [6.862, 8.35, 20.952], [1.611, 0.333, 22.705], [3.362, 1.628, 22.337], [6.848, 9.62, 18.25], [0.959, 1.367, 16.222], [4.942, 9.511, 19.205], [6.23, 4.253, 14.794], [7.248, 7.596, 17.576], [3.27, 6.401, 14.947], [3.154, 2.535, 17.885], [-0.284, 8.536, 18.686], [3.357, 6.432, 11.99], [9.881, 8.018, 15.996], [2.639, 3.334, 14.781], [5.673, 0.396, 15.806], [2.086, 9.458, 10.992], [9.137, 1.65, 14.622], [5.334, 6.329, 15.186], [5.273, 6.194, 12.481], [9.471, 8.859, 13.314], [3.601, 2.039, 13.91], [8.572, 9.385, 19.178], [2.664, 10.139, 17.924]]}, "run_times": ["melt and quench of 2 cells with the learned potential PET-MAD, 64 runs (161 atoms): 1,972 to 5,791 s each on 4 vCPUs (AMD EPYC, Intel Xeon).", "r²SCAN relaxation, 128 runs (161 atoms): 85 to 767 s each on 16 vCPUs (AMD EPYC, Intel Xeon).", "HSE06 single point, 4 runs (161 atoms): 411 to 1,130 s each on 16 vCPUs (AMD EPYC, Intel Xeon)."]}